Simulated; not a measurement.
{"formula": "Rb2MnU3O12", "space_group": "R-3m", "property": "orbital make-up of the electronic states", "method": {"name": "r²SCAN+U (U = 1.7 eV on Mn and 1 eV on uranium), with Löwdin's projections of the states", "program": "dft", "known_error": "We haven't tested it with a U on an f shell, and without a U another choice of orbitals often changes a share by 10 to 60% of itself, and typically moves a centre by 0.1 eV, or by 0.3 for an early metal's d and 0.7 for a metal's p."}, "notes": ["The DFT code projects the states on free atoms' orbitals, made orthogonal by Löwdin's method, and our own script averages over energy, so counts and shares are approximate.", "A shell's centre is the mean energy of the middle 80% of its filled states, over all its element's atoms, and its marks are the means around their 10% and 90% points. Its count includes its share of the bonds, so a formally empty shell has one too.", "What a shell has below the lowest energy that is counted, as in the 2s bands of N, O and F, is left out, so its count can be short.", "Energies are from the valence-band top, and states are counted down to −12 eV, or −17 for Rb 4p. A shell may have gaps between its marks, so its centre is a mean and needn't be a level. Weight in a distant band can pull a mark far out, and the centre too.", "The U lowers the filled states of the shell that it acts on and raises the empty ones, so these figures depend on its size.", "In reality the 5f states of U are much changed by spin–orbit coupling and by correlation, which are left out, so their figures are only a rough guide.", "The shares of the highest filled and the lowest empty state are means over any states that are degenerate with them. Those within 0.3 eV can differ, since a flatter band nearby can outweigh that state.", "The rest of the states lies in shells that aren't named, such as most elements' outer s, or in no orbital, as between the atoms. Most metals' empty p shells aren't projected on, so their neighbours' counts and shares take in part of that weight.", "The d shell of U is wide enough to take in part of the neighbours' states, so its weight in the filled states can be too high.", "These states are calculated without spin–orbit coupling, which would split Rb 4p.", "The remaining notes are on the crystal's structure and ground state.", "In our tests on oxides, the gap in r²SCAN with a U missed measured ones by 0.5 eV on average, and was about as often too wide as too narrow.", "With spin–orbit coupling a gap in r²SCAN+U is usually too narrow, so it needn't be nearer the real one than the gap without.", "r²SCAN+U can choose the wrong magnetic order, or give one to a crystal that really has none."], "caution": "The crystal's structure or ground state is in some doubt; see the notes after the results.", "structure": {"cell": {"a": 7.826, "c": 17.489}, "sites": [["Rb", "6c", 0, 0, 0.3679], ["Mn", "3a", 0, 0, 0], ["U", "9d", 0.5, 0, 0.5], ["O", "18h", 0.1153, 0.8847, 0.9397], ["O", "18h", 0.128, 0.872, 0.1989]], "relaxed_in": "r²SCAN+U (U = 1.7 eV on Mn and 1 eV on uranium)", "starting_structure": "a calculated one from the Alexandria database"}, "values": {"filled_shells": {"Rb 4p": {"electrons_per_atom": 6.0, "centre_eV": -9.45, "lower_mark_eV": -9.5, "upper_mark_eV": -9.4}, "Mn 3d": {"electrons_per_atom": 4.7, "centre_eV": -3.99, "lower_mark_eV": -5.2, "upper_mark_eV": -1.2}, "U 6d": {"electrons_per_atom": 1.7, "centre_eV": -3.22, "lower_mark_eV": -4.7, "upper_mark_eV": -1.7}, "U 5f": {"electrons_per_atom": 2.4, "centre_eV": -1.98, "lower_mark_eV": -3.3, "upper_mark_eV": -0.6}, "O 2p": {"electrons_per_atom": 4.6, "centre_eV": -2.17, "lower_mark_eV": -4.2, "upper_mark_eV": -0.5}}, "shares_within_0.3_eV_of_the_valence_band_top_percent": {"O 2p": 84, "U 5f": 8, "Mn 3d": 1, "the rest": 7}, "shares_within_0.3_eV_of_the_conduction_band_bottom_percent": {"U 5f": 51, "Mn 3d": 28, "O 2p": 13, "U 6d": 2, "the rest": 6}, "shares_of_the_highest_filled_state_percent": {"O 2p": 77, "U 5f": 12, "the rest": 10}, "shares_of_the_lowest_empty_state_percent": {"U 5f": 53, "Mn 3d": 28, "O 2p": 12, "the rest": 6}}, "ground_state": {"method": "r²SCAN+U", "program": "dft", "energy_above_hull_meV_per_atom": 45, "magnetic_order": "antiferromagnetic", "kind_of_order_is_decided_in_this_method": false}, "notes_on_the_results": {"notes": ["The highest energy at which Rb 4p holds most of the states is −9.38 eV, and the next band begins 3.90 eV above that.", "The remaining notes are on the crystal's structure and ground state.", "The magnetic order is undecided, since the lowest states are too close to rank with confidence. The spins lie 7.4 Å or more apart and hardly couple, so they would be paramagnetic at all but the lowest temperatures.", "The ground state's band edges weren't searched for again with spin–orbit coupling, so its gap with that may be too wide."]}, "run_times": {"this_property": ["r²SCAN+U single point with density of states (36 atoms, 4×4×4 k-mesh, 9×9×9 k-mesh for the density of states, spin-polarised): 5.4 min on 16 vCPUs (Intel Xeon)."]}}